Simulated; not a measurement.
{"formula": "Cs2U(BO3)2", "space_group": "R-3m", "property": "Bader charges", "method": {"name": "r²SCAN+U (U = 1 eV on uranium), with Bader's analysis of the density", "program": "our DFT code", "known_error": "In our tests on over 100 crystals, our DFT code's and VASP's mean charges of an element differed by 0.01 e in the median, and by about 0.3 e at most, in perchlorates, where our DFT code's match a calculation with all the electrons."}, "notes": ["A Bader charge is not an oxidation state: in a salt it's usually smaller, and in an alloy it also counts how the atoms share the space.", "Our own script averages the atoms' charges, and gives any maximum of the density on a bond between two like atoms of a non-metal or metalloid to those atoms.", "The values leave out spin–orbit coupling.", "The remaining notes are on the crystal's structure and ground state.", "The ground state's moments on uranium are the spins alone, without the orbital moments that spin–orbit coupling brings. The real moments on uranium, and their order, may be quite different, or they may vanish.", "In our tests on UO₂, CeO₂ and CeF₃, the gap in r²SCAN+U was about 1 to 3 eV too narrow (against the measured gaps in Chen and Kaltsoyannis, J. Phys. Chem. C 126, 11426, 2022; Lukens et al., Chemical Science, 2023; and Itoh et al., Journal of Luminescence, 2009).", "r²SCAN+U can choose the wrong magnetic order, or give one to a crystal that really has none."], "caution": "The crystal's structure or ground state is in some doubt; see the notes after the results.", "structure": {"cell": {"a": 5.62, "c": 20.441}, "sites": [["Cs", "6c", 0, 0, 0.212], ["U", "3a", 0, 0, 0], ["B", "6c", 0, 0, 0.3958], ["O", "18h", 0.1421, 0.8579, 0.6034]], "relaxed_in": "r²SCAN+U (U = 1 eV on uranium)", "starting_structure": "a calculated one from the Alexandria database"}, "values": {"mean_charges_e": {"Cs": 0.86, "U": 2.69, "B": 2.4, "O": -1.54}, "mean_basin_volumes_Å3": {"Cs": 32.3, "U": 17.3, "B": 1.8, "O": 16.8}}, "ground_state": {"method": "r²SCAN+U", "program": "our DFT code", "energy_above_hull_meV_per_atom": 17, "magnetic_order": "ferromagnetic", "kind_of_order_is_decided_in_this_method": false}, "notes_on_the_results": {"notes": ["The remaining notes are on the crystal's structure and ground state.", "The magnetic order is undecided, since the lowest states are too close to rank with confidence.", "The gap depends on the order: in r²SCAN+U and on the same k-points, another state, with opposed spins and no net moment, has a gap that is 0.24 eV wider.", "An order of the f orbitals strains the crystal by up to 0.4% and shifts atoms by up to 0.01 Å, which is averaged out in the structure that is given."]}, "run_times": {"this_property": ["Our DFT code, r²SCAN+U single point with Bader charges (11 atoms, 192 k-points, spin-polarised): 41 s on 16 vCPUs (Intel Xeon)."]}}